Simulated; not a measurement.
{"formula": "SrCd3Ti4O12", "space_group": "Im-3", "property": "electric field gradients and quadrupole couplings", "method": {"name": "r²SCAN", "program": "dft", "known_error": "In our tests on 74 crystals, 83 quadrupole couplings of various elements lay typically 10% from the measured ones, and within 25% four times in five, though small ones can be far off."}, "notes": ["The gradients are for atoms at rest. Vzz is the tensor's principal value of largest size. A coupling is the size of eQVzz/h, for the isotope's tabulated quadrupole moment Q (Stone, IAEA, INDC(NDS)-0833, 2021).", "The remaining notes are on the crystal's structure and ground state.", "The gap in r²SCAN is typically 20 to 30% too narrow, by our tests."], "values": {"sites": {"Sr": {"Vzz_1e21_V_per_m2": 0.0}, "Cd": {"Vzz_1e21_V_per_m2": 19.4, "asymmetry": 0.03}, "Ti": {"Vzz_1e21_V_per_m2": -0.45, "asymmetry": 0.0, "Vzz_axis": "along ⟨111⟩", "isotope": "49Ti", "quadrupole_coupling_size_MHz": 2.66, "highest_NQR_line_MHz": 0.571}, "O": {"Vzz_1e21_V_per_m2": -2.01, "asymmetry": 0.3, "isotope": "17O", "quadrupole_coupling_size_MHz": 1.25, "highest_NQR_line_MHz": 0.367}}}, "structure": {"cell": {"a": 7.657}, "sites": [["Sr", "2a", 0, 0, 0], ["Cd", "6b", 0, 0.5, 0.5], ["Ti", "8c", 0.25, 0.25, 0.25], ["O", "24g", 0, 0.2042, 0.2874]], "relaxed_in": "r²SCAN", "starting_structure": "a calculated one from the Open Quantum Materials Database"}, "ground_state": {"method": "r²SCAN", "program": "dft", "energy_above_hull_meV_per_atom": 15, "magnetic_order": "none"}, "notes_on_the_results": {"notes": ["Among the atoms of Ti, Vzz lies along 4 different directions."]}, "run_times": {"this_property": ["r²SCAN single point with electric field gradients (20 atoms, 6×6×6 k-mesh): 17 s on 4 vCPUs (Intel Xeon)."]}}